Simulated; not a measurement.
{"formula": "Ba2YZn6", "space_group": "P6/mmm", "property": "orbital make-up of the electronic states", "method": {"name": "r²SCAN, with Löwdin's projections of the states", "program": "our DFT code", "known_error": "In our tests on 61 crystals, our DFT code and VASP agreed within 0.05 eV on a centre and 1 point on a share nine times in ten, but another choice of orbitals often changes a share by 10 to 60% of itself, and typically moves a centre by 0.1 eV, or by 0.3 for an early metal's d and 0.7 for a metal's p."}, "notes": ["Our DFT code projects the states on free atoms' orbitals, made orthogonal by Löwdin's method, and our own script averages over energy, so counts and shares are approximate.", "A shell's centre is the mean energy of the middle 80% of its filled states, over all its element's atoms, and its marks are the means around their 10% and 90% points. Its count includes its share of the bonds, so a formally empty shell has one too.", "In our tests against measurement (in arXiv:1505.05245 and arXiv:2007.11150), r²SCAN put the d states of Zn and Cd 1.6 to 3.2 eV too high.", "Energies are from the Fermi level, and states are counted down to −17 eV. A shell may have gaps between its marks, so its centre is a mean and needn't be a level. Weight in a distant band can pull a mark far out, and the centre too.", "Densities of states are of both spins, and are converged to about 5%, except beside narrow peaks and in dips. Those at the Fermi level are averaged over about 0.1 eV, so beside a steep edge they take in its tail.", "The empty d shell of Ba is projected on for the shares, and not for the counts.", "The d shells of Ba and Y are wide enough to take in part of the neighbours' states, so their weight in the filled states and at the Fermi level can be too high.", "These states are calculated without spin–orbit coupling, which would split Ba 5p."], "caution": "Some of these results are doubtful; see the notes after them.", "values": {"filled_shells": {"Ba 5p": {"electrons_per_atom": 6.0, "centre_eV": -13.6, "lower_mark_eV": -13.9, "upper_mark_eV": -13.3}, "Y 4d": {"electrons_per_atom": 2.4, "centre_eV": -1.84, "lower_mark_eV": -5.4, "upper_mark_eV": -0.2}, "Zn 3d": {"electrons_per_atom": 10.0, "centre_eV": -7.32, "lower_mark_eV": -7.7, "upper_mark_eV": -7.0}}, "states_at_the_fermi_level_per_eV_per_atom": 0.8, "mean_states_per_eV_per_atom_in_ranges_from_the_fermi_level": {"−1.5 to 0 eV": 0.53, "−0.3 to 0 eV": 0.72, "0 to 0.3 eV": 0.82, "0 to 1.5 eV": 0.63}, "shares_at_the_fermi_level_percent": {"Ba 5d": 34, "Y 4d": 23, "Zn 3d": 1, "the rest": 43}, "states_at_the_fermi_level_per_eV_per_atom_of_its_element": {"Ba 5d": 1.21, "Y 4d": 1.68, "Zn 3d": 0.008}}, "structure": {"cell": {"a": 8.096, "c": 3.939}, "sites": [["Ba", "2c", "1/3", "2/3", 0], ["Y", "1a", 0, 0, 0], ["Zn", "6k", 0.3156, 0, 0.5]], "relaxed_in": "r²SCAN", "starting_structure": "a guess, made by putting other elements into a known structure and scaling its cell"}, "ground_state": {"method": "r²SCAN", "program": "our DFT code", "energy_above_hull_meV_per_atom": 116, "magnetic_order": "none"}, "notes_on_the_results": {"notes": ["Within 1.5 eV of the Fermi level the density of states, per eV and atom and averaged over about 0.1 eV, is highest (0.85) at +0.05 eV. Within 1.5 eV of the Fermi level it is lowest (0.19) at the lower end of that range.", "The rest of the states lies in shells that aren't named, such as most elements' outer s, or in no orbital, as between the atoms. At the Fermi level it is so large that the named shells are a poor description. Most metals' empty p shells aren't projected on, so their neighbours' counts and shares take in part of that weight."]}, "run_times": {"this_property": ["Our DFT code, r²SCAN single point with density of states, 2 runs (9 atoms, 225 k-points, 1,700-point k-mesh for the density of states): 14 to 16 s each on 16 vCPUs (AMD EPYC).", "Of these, the runs added for the analysis of the shells (methods run: r²SCAN) used 3.7 vCPU-minutes.", "Of these, the runs added for the analysis of the Fermi level (methods run: r²SCAN) used 4.3 vCPU-minutes.", "A calculation may also rest on runs that weren't added for it."]}}